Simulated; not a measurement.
{"material": "amorphous Si₆₇Zn₂₇Sr₆ oxide", "family": "silicate glasses and oxynitrides", "design": {"base": "Si", "second": "Zn", "second_percent": 27, "third": "Sr", "third_percent": 6, "fourth": null, "fourth_percent": 0, "nitrogen": 0}, "nominal_atomic_percent": {"O": 62.55, "Si": 25.09, "Sr": 2.25, "Zn": 10.11}, "method": "One cell of this glass, which learned potentials quenched from the melt and DFT then relaxed. One cell's values scatter about the glass's. Springs kept the hot anions from pairing. So fast a quench leaves more disorder than a real glass has, and the composition may really crystallise or unmix. VASP then calculated the cells in r²SCAN+rVV10 at one k-point, without spin. A cell counts as relaxed if no force is over 0.15 eV/Å. A learned potential proposes how the ions follow a strain or a field, and directions in which it slides are pinned. That can leave one cell's modulus a fifth too high. The moduli are Voigt's averages, an upper bound. Neighbours are counted within 1.32 times the cation's usual distance to its three nearest anions, and their means are over the cations. The mean bond length averages each kind of bond's median. The formation energy is from the elements' crystals and molecules, whose runs had their own cutoff and k-meshes, with no correction. The electrons' responses are plain r²SCAN's. The spectrum is of independent electrons on a finer mesh, with the empty bands raised by HSE06's shift. Tauc's line is fitted where α is 30,000 to 200,000 per cm, and no gap is given where it ends well below the cells' lowest transitions. The index is at 633 nm, from ε∞ in a finite field, with that spectrum's dispersion.", "check_against_measurements": {"summary": "Against measurements on dense films and bulk glasses of oxides and oxynitrides, this method's mean error, and its root-mean-square error in a change, were: density 1% low and 5% (45 cases); Young's modulus 18% low and 21% (29 cases); index 1% high and 3% (34 cases); dielectric constant κ 3% low and 37% (76 cases); Tauc gap 13% low and 23% (31 cases, and 1 with no value). Over amorphous materials of all sorts, they were 1% high and 2% for 50 bond lengths, and 1% high and 13% for 53 coordination numbers. No formation energy or thermal conductivity was compared.", "properties": {"density": {"bar": "met", "least_change_taken_as_resolved": "12%"}, "Young's modulus": {"bar": "missed, with an error in a change of 21% (23% among films), against a bar of 11% and 64% for predicting no change", "least_change_taken_as_resolved": "26%"}, "refractive index": {"bar": "missed, with an error in a change of 4.1% among films, against a bar of 3.5% and 19% for predicting no change", "least_change_taken_as_resolved": "7%"}, "dielectric constant κ": {"bar": "missed, with an error in a change of 37% (45% among films), against a bar of 15% and 90% for predicting no change", "least_change_taken_as_resolved": "45%"}, "Tauc gap": {"bar": "missed, with an error in a change of 23%, against a bar of 9% and 39% for predicting no change", "least_change_taken_as_resolved": "26%"}, "mean bond length": {"bar": "missed, with an error in a change of 2.7% among films, against a bar of 2% and 22% for predicting no change", "least_change_taken_as_resolved": "4%"}, "mean coordination number": {"bar": "missed, with an error in a change of 13% (15% among films), against a bar of 10% and 69% for predicting no change", "least_change_taken_as_resolved": "17%"}}}, "atoms_in_the_cell": {"O": 62, "Si": 25, "Sr": 2, "Zn": 10}, "density_g_per_cm3": 3.221, "youngs_modulus_gpa": 73.384, "mean_coordination": 4.243, "mean_bond_length_angstrom": 1.808, "formation_energy_ev_per_atom": -2.711, "static_dielectric_constant": 6.485, "refractive_index": 1.61, "tauc_gap_ev": 4.76, "bulk_modulus_gpa": 46.564, "shear_modulus_gpa": 29.654, "electronic_dielectric_constant": 2.553, "hse06_gap_between_levels_at_gamma_ev": 4.75, "failures": [], "structure_from_the_learned_potential": {"cubic_cell_side_angstrom": 10.966, "positions_angstrom": {"O": [[4.997, 6.008, 7.8], [7.594, 3.669, 3.364], [4.493, 3.087, 10.608], [2.283, 8.207, 2.994], [8.985, 0.789, 8.874], [0.52, 0.128, 1.136], [9.557, 6.624, 6.441], [9.818, 3.314, 8.485], [6.6, 3.938, 0.94], [10.168, 4.638, 3.653], [7.167, 0.278, 5.636], [6.014, 9.42, 8.087], [9.484, 8.417, 8.495], [2.701, 1.337, 6.566], [4.98, 4.061, 3.062], [4.924, 5.6, 10.637], [3.103, 1.09, 10.053], [0.821, 4.824, 7.232], [6.575, 4.316, 9.272], [4.845, 5.607, 5.171], [7.733, 6.491, 4.719], [5.239, 2.093, 5.954], [10.258, 0.017, 6.405], [4.375, 9.578, 2.163], [8.772, 4.122, 5.495], [0.69, 0.804, 4.238], [10.187, 5.963, 8.934], [2.765, 6.709, 9.503], [3.035, 0.631, 3.23], [9.062, 6.744, 2.375], [2.833, 6.679, 6.533], [3.256, 3.455, 4.985], [0.812, 9.791, 9.507], [9.978, 4.668, 1.036], [7.0, 7.002, 9.113], [7.361, 9.249, 10.336], [6.597, 6.033, 2.446], [2.84, 5.597, 3.49], [5.85, 1.053, 9.678], [3.363, 9.652, 8.06], [4.944, 8.084, 6.235], [2.115, 9.188, 5.68], [7.393, 5.32, 7.096], [0.622, 1.431, 9.102], [9.344, 1.962, 4.894], [10.55, 8.848, 0.759], [4.649, 10.551, 5.963], [5.582, 0.489, 3.653], [0.937, 6.963, 4.78], [9.712, 2.285, 10.882], [3.641, 7.181, 1.121], [4.882, 8.169, 10.076], [9.462, 10.45, 3.872], [4.78, 0.984, 1.173], [9.674, 2.483, 2.535], [0.737, 7.744, 7.395], [1.009, 2.812, 1.269], [0.663, 6.319, 2.228], [2.298, 9.257, 0.518], [7.31, 8.568, 3.121], [1.128, 4.187, 9.709], [3.715, 3.581, 7.64]], "Si": [[4.413, 0.202, 2.533], [6.464, 4.402, 2.497], [4.436, 6.577, 6.383], [3.956, 4.657, 4.168], [10.205, 7.174, 7.798], [1.711, 6.735, 3.377], [3.178, 8.603, 1.715], [0.029, 4.515, 8.563], [6.472, 5.653, 8.347], [3.991, 6.888, 10.542], [4.598, 1.447, 10.581], [8.427, 5.633, 5.878], [0.792, 9.802, 0.183], [5.648, 0.657, 5.285], [10.215, 0.561, 4.91], [6.303, 8.496, 9.397], [10.215, 5.58, 2.371], [9.134, 3.336, 3.94], [7.637, 7.026, 3.203], [10.09, 1.917, 9.35], [3.66, 2.645, 6.364], [4.667, 9.432, 7.125], [10.356, 3.049, 1.192], [1.652, 7.731, 6.014], [5.651, 4.182, 10.628]], "Sr": [[7.921, 2.334, 6.942], [8.992, 7.347, 10.757]], "Zn": [[2.112, 8.423, 8.894], [10.215, 10.174, 8.11], [7.622, 9.981, 4.267], [2.335, 0.513, 8.332], [2.53, 4.967, 8.213], [10.199, 10.009, 2.25], [2.28, 0.025, 5.094], [1.794, 2.524, 10.423], [7.42, 0.094, 9.778], [1.384, 1.344, 2.488]]}}, "structure_relaxed_by_dft": {"cubic_cell_side_angstrom": 10.917, "positions_angstrom": {"O": [[4.967, 6.0, 7.774], [7.535, 3.629, 3.382], [4.43, 3.072, 10.581], [2.256, 8.174, 2.977], [8.912, 0.806, 8.79], [0.573, 0.173, 1.114], [9.492, 6.624, 6.413], [9.744, 3.331, 8.453], [6.58, 3.873, 0.934], [10.132, 4.593, 3.637], [7.162, 0.293, 5.648], [6.017, 9.354, 8.026], [9.427, 8.407, 8.478], [2.691, 1.317, 6.559], [4.924, 3.998, 3.024], [4.943, 5.575, 10.581], [3.066, 1.058, 10.016], [0.823, 4.81, 7.194], [6.536, 4.247, 9.215], [4.822, 5.536, 5.145], [7.649, 6.463, 4.705], [5.219, 2.099, 5.924], [10.315, 10.884, 6.371], [4.392, 9.522, 2.195], [8.732, 4.112, 5.481], [0.704, 0.822, 4.202], [10.138, 5.959, 8.901], [2.747, 6.654, 9.483], [3.071, 0.664, 3.211], [8.999, 6.715, 2.387], [2.822, 6.65, 6.494], [3.206, 3.417, 4.966], [0.857, 9.771, 9.439], [9.864, 4.633, 1.029], [6.981, 6.955, 9.105], [7.326, 9.221, 10.319], [6.538, 5.983, 2.428], [2.806, 5.56, 3.464], [5.812, 1.092, 9.564], [3.372, 9.588, 8.003], [4.949, 8.037, 6.153], [2.13, 9.141, 5.63], [7.35, 5.28, 7.077], [0.597, 1.432, 9.038], [9.299, 1.943, 4.916], [10.531, 8.85, 0.743], [4.647, 10.504, 5.903], [5.621, 0.511, 3.621], [0.9, 6.927, 4.75], [9.648, 2.243, 10.834], [3.655, 7.136, 1.142], [4.856, 8.137, 10.027], [9.433, 10.396, 3.861], [4.814, 0.945, 1.131], [9.594, 2.441, 2.535], [0.731, 7.725, 7.36], [0.984, 2.84, 1.279], [0.64, 6.283, 2.188], [2.335, 9.23, 0.516], [7.233, 8.542, 3.109], [1.112, 4.175, 9.68], [3.725, 3.573, 7.622]], "Si": [[4.444, 0.206, 2.514], [6.419, 4.349, 2.488], [4.424, 6.537, 6.335], [3.914, 4.606, 4.138], [10.148, 7.169, 7.767], [1.678, 6.701, 3.346], [3.19, 8.564, 1.724], [0.022, 4.51, 8.526], [6.434, 5.619, 8.331], [3.984, 6.848, 10.509], [4.567, 1.433, 10.509], [8.37, 5.621, 5.855], [0.837, 9.79, 0.168], [5.653, 0.669, 5.255], [10.189, 0.555, 4.901], [6.287, 8.458, 9.363], [10.144, 5.543, 2.359], [9.086, 3.301, 3.951], [7.559, 6.998, 3.188], [10.016, 1.921, 9.289], [3.637, 2.629, 6.349], [4.668, 9.376, 7.059], [10.273, 3.021, 1.195], [1.639, 7.695, 5.973], [5.623, 4.132, 10.582]], "Sr": [[7.77, 2.414, 6.966], [8.976, 7.327, 10.73]], "Zn": [[2.125, 8.363, 8.837], [10.171, 10.152, 8.087], [7.594, 9.941, 4.262], [2.293, 0.475, 8.301], [2.531, 4.953, 8.195], [10.201, 10.027, 2.236], [2.288, 0.027, 5.066], [1.769, 2.506, 10.387], [7.368, 0.105, 9.723], [1.423, 1.392, 2.488]]}}, "run_times": ["melt and quench on the learned potential PET-MAD-S 1.6 (with VASP's single points, to correct its pressure), 6 runs (99 to 101 atoms): 4,803 to 6,194 s each on 4 vCPUs (Intel Xeon).", "r²SCAN+rVV10 relaxation in VASP, 6 runs (99 to 101 atoms): 1,002 to 2,477 s each on 16 vCPUs (AMD EPYC).", "r²SCAN response to a field in VASP, 4 runs (99 to 101 atoms): 720 to 2,359 s each on 16 vCPUs (AMD EPYC, Intel Xeon).", "r²SCAN+rVV10 force constants in VASP, 4 runs (99 to 101 atoms): 851 to 1,544 s each on 16 vCPUs (AMD EPYC).", "r²SCAN+rVV10 elastic constants in VASP, 6 runs (99 to 101 atoms): 1,642 to 2,959 s each on 16 vCPUs (AMD EPYC, Intel Xeon).", "HSE06 levels in VASP, 4 runs (99 to 101 atoms): 145 to 303 s each on 16 vCPUs (AMD EPYC, Intel Xeon).", "r²SCAN optical spectrum in VASP, 4 runs (99 to 101 atoms): 713 to 978 s each on 16 vCPUs (AMD EPYC).", "r²SCAN response to a field in VASP (again, by damped steps, as the Born charges had missed their sum rule), 2 runs (99 atoms): 2,012 to 2,390 s each on 16 vCPUs (AMD EPYC, Intel Xeon)."]}